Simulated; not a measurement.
{"formula": "NiIr2Pt", "space_group": "P4mm", "property": "magnetic ground state among collinear orders", "method": {"name": "r²SCAN", "program": "dft", "known_error": "On metals of V to Ni other than oxides and halides in our tests, it told rightly whether a magnet has a net moment or is an antiferromagnet in 82 of 96, made strong magnets' net moments 14% too large on average, and gave moments to 13 of 22 that have no magnetic order. Its competing phases and elements may have used any of our builds. Put on one zero, their energies agreed within 0.13 meV per atom in nine of ten, but about one magnetic run in fifty ended in another state."}, "notes": ["The moments are spins alone, and a site's is that within a sphere whose radius is about 0.4 of its atom's shortest bond.", "A label such as Ir1 counts that element's sites, in the structure's order.", "The values with spin–orbit coupling rest on a further run, with no atom moved and the spins started along c. All the others leave it out.", "Plain r²SCAN's moments in the antiferromagnetic metals that we tested were about right where the measured ones are large, but 1 to 2 μB too high where those are about 2 μB or less. Plain r²SCAN also gives moments, small or large, to many metals that have no magnetic order."], "caution": "Some of these results are doubtful; see the notes after them.", "values": {"magnetic_order": "antiferromagnetic", "kind_of_order_is_decided_in_this_method": false, "net_moment_μB_per_formula_unit": 0.0, "site_moments_μB": {"Ni": [0.61, -0.61], "Ir1": [0.21, -0.21]}, "with_spin_orbit": {"sizes_of_spin_moments_μB": {"Ni": 0.54, "Ir": {"from": 0.0, "to": 0.15}}}, "without_it_on_the_same_k_points": {"sizes_of_spin_moments_μB": {"Ni": 0.62, "Ir": {"from": 0.0, "to": 0.19}}}, "list_of_orders": [{"order": "spins opposed in none of the Ni–Ni pairs at 2.71 Å and all at 7.38 Å", "energy_meV_per_magnetic_atom": -8.7}, {"order": "the ground state's order (spins opposed in all of the Ni–Ni pairs at 2.71 Å and none at 7.38 Å)", "energy_meV_per_magnetic_atom": -7.6}, {"order": "parallel spins", "energy_meV_per_magnetic_atom": -7.4}, {"order": "no moments", "energy_meV_per_magnetic_atom": 0}]}, "structure": {"cell": {"a": 2.714, "c": 7.393}, "sites": [["Ni", "1a", 0, 0, 0], ["Ir", "1a", 0, 0, 0.4843], ["Ir", "1b", 0.5, 0.5, 0.2335], ["Pt", "1b", 0.5, 0.5, 0.7568]], "relaxed_in": "r²SCAN", "starting_structure": "a calculated one from the Alexandria database"}, "ground_state": {"method": "r²SCAN", "program": "dft", "energy_above_hull_meV_per_atom": 64}, "notes_on_the_results": {"notes": ["By their coarse meshes of k-points, the list's energies can be several meV off.", "The magnetic order is undecided, since the lowest states are too close to rank with confidence. One of them has a net moment of 0.4 μB per formula unit, and the values are for another. Spins are opposed in all of the Ni–Ni pairs at 2.71 Å and in none at 3.84 Å. The spins form alternating (110) layers, 1.9 Å apart. DFT often gives a metal weak moments that the real one lacks, so this one's may not be real.", "This is the lowest state found from 12 collinear starts. The list's distances and energies, per Ni, are from rougher runs with fewer k-points, on the structure relaxed from parallel spins. With the two compared states relaxed and with the full k-points, this state lies 2.1 meV per Ni below parallel spins. The order that is lowest in the list has no final run to set against this one, so the pattern of the opposed spins is in doubt."]}}